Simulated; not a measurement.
{"formula": "YNi2Al2", "space_group": "I4/mmm", "property": "plasma frequency and Fermi velocity", "method": {"name": "r²SCAN", "program": "The DFT code and BoltzTraP2 26.3.1", "known_error": "In our tests on 28 metals, its plasma frequencies missed the measured ones by 13% in the median and were mostly too high, most of all in the magnets Fe and FeSn, at 1.7 and 2.6 times the measured."}, "notes": ["BoltzTraP2 interpolated the bands from 556 irreducible k-points. The sums over the Fermi surface are at 300 K, without spin–orbit coupling. The plasma frequency is Drude's, unscreened. All electrons are taken to have one mean free path λ, which isn't calculated. Correlations that make electrons heavier are left out."], "values": {"plasma_frequency_eV": 5.81, "rms_fermi_velocity_1e5_m_per_s": 5.65, "resistivity_times_mean_free_path_1e-16_ohm_m2": 8.61, "lowest_plasma_frequency_eV": 4.4, "highest_plasma_frequency_eV": 6.4, "resistivity_times_mean_free_path_along_best_axis_1e-16_ohm_m2": 6.97, "resistivity_times_mean_free_path_along_worst_axis_1e-16_ohm_m2": 16.2}, "structure": {"cell": {"a": 3.978, "c": 10.195}, "sites": [["Y", "2a", 0, 0, 0], ["Ni", "4e", 0, 0, 0.3856], ["Al", "4d", 0, 0.5, 0.25]], "relaxed_in": "r²SCAN", "starting_structure": "a calculated one from the Open Quantum Materials Database"}, "ground_state": {"method": "r²SCAN", "program": "dft", "energy_above_hull_meV_per_atom": 46, "magnetic_order": "none"}, "notes_on_the_results": {"notes": ["The plasma frequency is 6.40 eV in the ab plane and 4.40 along c, with a root mean square of 5.81. On their own k-mesh, these sums have 0.65 states per eV and atom at the Fermi level.", "The resistivity times λ is 6.97 × 10⁻¹⁶ Ω m² in the ab plane and 16.2 along c, with a harmonic mean of 8.61."]}, "run_times": {"this_property": ["r²SCAN single point with band energies, 4 runs (5 atoms, 576 k-points): from 8 s (bands at 89 k-points) to 14 s (bands at 320 k-points) on 4 vCPUs (AMD EPYC), summing to 46 s.", "r²SCAN single point with band energies (5 atoms, 576 k-points, bands at 556 k-points): 7 s on 16 vCPUs (AMD EPYC).", "BoltzTraP2, band interpolation and Boltzmann transport, 3 runs (5 atoms, 5 bands): from 8 s (89 irreducible k-points) to 13 s (556 irreducible k-points) on 4 vCPUs (AMD EPYC), summing to 33 s.", "Together these used 7.1 vCPU-minutes."]}}